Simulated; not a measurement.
{"formula": "LaTaO4", "space_group": "Cmc2_1", "property": "Raman spectrum", "method": {"name": "harmonic modes at Γ, from force constants, Born charges and Raman tensors by perturbation theory in r²SCAN, with Placzek's formula for a powder's areas at 532 nm and 300 K, off resonance", "program": "The DFT code, with our own scripts for the modes, their symmetries and their areas", "known_error": "In our tests on 40 insulators, half of 110 measured Raman lines were met within 1.4%, and nine in ten within 7%; the line of largest area was the one that is measured strongest in 8 of 10 crystals (whose spectra we took from memory), and no efficiency was set against a measured one."}, "notes": ["Strongest means of largest area. Widths aren't calculated, and a narrow line may stand taller.", "Wavevectors q are in the reciprocal axes of the conventional cell.", "The values leave out spin–orbit coupling.", "The remaining notes are on the crystal's structure and ground state.", "In a wide-gap oxide of Ti, V, Nb, Ta, Mo or W, the gap in r²SCAN is typically 0 to 15% below the measured edge of absorption, by our tests."], "caution": "Some of these results are doubtful; see the notes after them.", "values": {"lines_allowed_by_symmetry": 33, "strongest_line_cm-1": 384, "strongest_line_percent_of_area": 12, "strongest_line_efficiency_1e-9_per_cm_per_sr": 130, "total_efficiency_1e-9_per_cm_per_sr": 1100, "lines": [{"frequency_cm-1": 53, "symmetry": "A2", "area_percent_of_strongest": "<1", "kinetic_energy_and_motion": "Ta 87%"}, {"frequency_cm-1": 93, "symmetry": "A1", "area_percent_of_strongest": 37, "kinetic_energy_and_motion": "La 89%"}, {"frequency_cm-1": 95, "symmetry": "B1", "area_percent_of_strongest": 64, "kinetic_energy_and_motion": "Ta 50%, La 46%"}, {"frequency_cm-1": 233, "symmetry": "A2", "area_percent_of_strongest": 56, "kinetic_energy_and_motion": "O 99%"}, {"frequency_cm-1": 243, "symmetry": "B2", "area_percent_of_strongest": 51, "kinetic_energy_and_motion": "O 83%, Ta 15%"}, {"frequency_cm-1": 288, "symmetry": "A1", "area_percent_of_strongest": 61, "kinetic_energy_and_motion": "O 94%"}, {"frequency_cm-1": 384, "symmetry": "B1", "area_percent_of_strongest": 100, "kinetic_energy_and_motion": "O 100%"}, {"frequency_cm-1": 659, "symmetry": "A1", "area_percent_of_strongest": 40, "kinetic_energy_and_motion": "O 98%; stretches Ta–O"}, {"frequency_cm-1": 728, "symmetry": "A1", "area_percent_of_strongest": 44, "kinetic_energy_and_motion": "O 96%; stretches Ta–O"}, {"frequency_cm-1": 828, "symmetry": "B2", "area_percent_of_strongest": 2, "kinetic_energy_and_motion": "O 99%; stretches Ta–O"}], "other_lines_cm-1": [77, 112, 123, 127, 148, 155, 159, 250, 255, 276, 304, 325, 326, 336, 342, 366, 423, 445, 500, 509, 567, 580, 663], "optical_modes_by_where_symmetry_allows_them": {"Raman": "6A2", "Raman and infrared": "11A1 + 5B1 + 11B2"}, "mean_electronic_permittivity": 4.69}, "measured": ["Measured on LaTaO4 (monoclinic P21/c): electronic permittivity 4.63 (ceramic, 300 K, infrared reflectivity fit)."], "structure": {"cell": {"a": 3.952, "b": 14.714, "c": 5.648}, "sites": [["La", "4a", 0, 0.1712, 0], ["Ta", "4a", 0, 0.4149, 0.047], ["O", "4a", 0, 0.0865, 0.5798], ["O", "4a", 0, 0.301, 0.2534], ["O", "4a", 0, 0.3368, 0.78], ["O", "4a", 0, 0.4693, 0.3898]], "relaxed_in": "r²SCAN", "starting_structure": "a measured one from the Crystallography Open Database"}, "ground_state": {"method": "r²SCAN", "program": "dft", "energy_above_hull_meV_per_atom": 0, "magnetic_order": "none"}, "notes_on_the_results": {"notes": ["Of the 33 lines, 10 are described in full. What is described has about 56% of the area, and takes in the 8 strongest.", "The Raman tensors hadn't quite settled with the k-points and the real-space grids. The DFT code bounds their error by 18% of the largest entry, and a strength goes as their square.", "Polar modes are given at their transverse frequencies, with only the Raman area that is scattered near those. Their longitudinal and oblique waves scatter at other frequencies, up to 851 cm⁻¹, and are left out of the lines, the total and the shares.", "Its harmonic spectrum, by frozen waves, has a mode of 25i cm⁻¹ at q = (1/2, 1/2, 0), so the crystal may distort at 0 K, and all of this is for the undistorted structure."]}, "run_times": {"this_property": ["r²SCAN DFPT Γ-point phonons, permittivity and Born charges with their ground state (12 atoms, 48 k-points, 48-point k-mesh for the field's response in a reduced basis): 4.2 min on 16 vCPUs (AMD EPYC).", "r²SCAN DFPT Raman tensors and χ⁽²⁾ with their ground state, 2 runs (12 atoms, 48 k-points): 9.1 min (48-point k-mesh for the field's response in a reduced basis) and 12 min (144-point k-mesh for the field's response in a reduced basis) on 16 vCPUs (AMD EPYC).", "Together these used 6.6 vCPU-hours."]}}